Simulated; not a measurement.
{"property": "migration barrier of a dopant or an impurity", "host": "SiO2", "host_structure": "α-quartz", "guest": "Li", "defect": "interstitial Li", "charge": 1, "unpaired_electrons": 0, "choice_of_charge": "Only this charge was tried. It needn't be the stable one at a given Fermi level.", "definition": "The highest point of the lowest path that was found on which the guest can travel without end in at least one direction, counted from the defect's lowest form (a form is a relaxed local minimum), at a fixed charge and spin. As for diffusion in equilibrium, the path needn't pass through that form, though a guest that starts there has to get out of it first. The guest may take a host atom's site while that atom stays beside it (within 3.3 Å for the lowest form, unless the path has a lower one, and about 4.7 Å on the way, or 0.3 Å more in the larger cell). It leaves out the energy to form the defect, and any trapping at others.", "method": "Plane-wave PAW DFT in our DFT code, on the host's r²SCAN lattice, with the supercell fixed and all atoms free. Forms were relaxed from many starts and joined by climbing-image elastic bands, in r²SCAN at 420 eV, in 72 sites with one mean-value k-point. The search then went on from its low forms and hops in 243 sites with the Γ point. In all it took 55 relaxations and 11 bands in r²SCAN. r²SCAN's barrier is from single points on the deciding structures, at 520 eV with one mean-value k-point. HSE06's adds to each of those the change from r²SCAN to HSE06 in the 72-site cell, where both relaxed the forms and the bands. HSE06 had no search of its own. The barrier has no spin polarisation. Single points at 420 eV, with the searches' k-points, then tested the lowest form and the highest saddle against r²SCAN's triplet and, if that lay under 2.5 eV above, against a start with opposite spins. Warnings about magnetism can come from those. A charged cell has a uniform background, and no correction, which would nearly cancel in a barrier. There is no zero-point, thermal, spin–orbit or added dispersion term.", "known_errors": "Against measured barriers of interstitials, r²SCAN missed 13 in covalent semiconductors, mostly silicon, by 0.11 eV on average (at worst 0.75 too low); 5 of H, Li and He in TiO₂, SnO₂ and In₂O₃ by 0.42 eV on average (at worst 1.15 too low); and 10 loosely measured ones, most in nitrides, by 0.43 eV on average (at worst 1.15 too low). HSE06 did about as well. None was of a halogen or in HfO₂, ZrO₂ or Al₂O₃, and a measured barrier can include trapping or be along a harder direction. The search can miss a lower form or path. A second one, with other random starts and twice the effort, moved 3 of 97 barriers by over 0.1 eV. VASP, on the same structures, came within 0.02 eV of 18 r²SCAN barriers of closed-shell defects in hosts with a gap, on average, and 0.11 at worst.", "migration_barrier_eV": {"r2SCAN": 0.14, "HSE06": 0.15}, "r2SCAN_barrier_is_for_travel": "along [0 0 1]", "directions": {"about": "These are r²SCAN's as relaxed, and those by extent count from form A. Directions and planes are in the conventional cell, and stand for their equivalents, which together may span more dimensions than one path does. All but the lowest had a lighter search, and so are upper bounds.", "r2SCAN_barriers_by_extent_of_travel_eV": {"along [0 0 1]": 0.14, "in all three dimensions": 1.03}}, "path": {"about": "Structures and energies here are r²SCAN's as relaxed, before the final single points, and energies count from form A. A letter stands for all of a form's copies by symmetry, and a hop may be taken either way. Up to five of the lowest forms are listed, with those on the path. Other atoms than those named may lie well off their sites.", "forms": {"A": {"r2SCAN_energy_eV": 0.0, "is": "Li between the sites. Nearest to the guest are 4 O at 1.94 to 1.96 Å."}}, "hops": [{"hop": 1, "between": ["A", "A"], "largest_moves": "Li by 1.8 Å", "r2SCAN_energies_along_it_eV": [0.0, 0.05, 0.14, 0.05, 0.0], "is_the_highest": true}], "a_sequence_of_hops_that_repeats": [1], "at_the_highest_saddle": "Nearest to the guest are 2 O at 1.90 Å and 2 O at 2.16 Å."}, "r2SCAN_as_relaxed_by_sites_in_the_supercell_eV": {"72": 0.12, "243": 0.14, "72, for the larger cell's form and saddle": 0.12}, "structures": {"about": "The cells are the host's r²SCAN ones. The atoms are those within 4.5 Å of the guest, in Å from it, as r²SCAN relaxed them. The saddle needn't lie beside the lowest form.", "space_group": "P3_221 (154)", "conventional_cell_ang": [[4.921, 0.0, 0.0], [-2.46, 4.262, 0.0], [0.0, 0.0, 5.416]], "supercell_ang": [[-7.381, 12.785, 0.0], [-7.381, -12.785, 0.0], [0.0, 8.523, 16.249]], "lowest_form": ["Li 0.00 0.00 0.00", "O -1.67 0.75 0.65", "O 0.19 1.83 -0.64", "O 1.32 -0.99 1.07", "O 0.19 -1.64 -1.06", "Si -1.27 2.21 0.01", "Si 1.29 -2.24 0.00", "Si -1.24 -1.95 -1.82", "Si 2.30 0.10 1.83", "O -1.72 -0.53 -2.42", "O 1.32 1.22 2.43", "Si 1.24 2.36 -1.80", "Si -2.66 0.11 1.81", "O 3.24 0.71 0.67", "O -2.23 -2.46 -0.66", "O 1.30 1.21 -2.93", "O -1.69 -0.52 2.94", "O -2.26 2.65 -1.16", "O -1.16 3.29 1.17", "O 2.71 -2.46 -0.68", "O 0.77 -3.58 0.70", "O -3.56 -1.02 1.12", "O 2.67 2.58 -1.11", "O 3.17 -0.52 -2.42", "O -1.13 -3.01 2.44", "Si 2.25 0.09 -3.60", "Si -1.20 -1.90 3.62", "Si -3.68 -2.18 -0.01", "Si 3.73 2.11 0.02", "O -1.09 -3.03 -2.99", "O 3.17 -0.57 2.99", "Si -2.65 0.08 -3.60", "Si 1.26 2.34 3.61"], "highest_saddle": ["Li 0.00 0.00 0.00", "O 0.40 1.85 0.23", "O 0.40 -1.85 -0.23", "O -1.44 -0.66 -1.48", "O -1.44 0.66 1.48", "Si -1.04 2.15 0.95", "Si -1.04 -2.15 -0.95", "O 1.49 1.07 -1.94", "O 1.49 -1.07 1.94", "Si 1.49 2.32 -0.91", "Si 1.48 -2.32 0.91", "O -2.05 2.63 -0.20", "O -2.05 -2.63 0.20", "Si -2.39 -0.02 -2.66", "Si -2.39 0.02 2.66", "Si 2.45 -0.01 -2.69", "Si 2.45 0.01 2.69", "O 3.40 -0.63 -1.54", "O 3.40 0.63 1.54", "O 1.51 -1.16 -3.32", "O 1.51 1.16 3.32", "O 2.92 2.53 -0.23", "O 2.92 -2.53 0.23", "O -0.94 -3.18 -2.16", "O -0.94 3.18 2.16", "O -3.30 1.12 -1.99", "O -3.30 -1.13 1.99", "O -1.45 0.60 -3.81", "O -1.45 -0.60 3.81", "O 0.99 3.68 -1.60", "O 0.99 -3.68 1.60", "Si -3.48 2.29 -0.88", "Si -3.48 -2.29 0.88"]}, "warnings_in_any_run_including_those_set_aside": {"cutoff_below_recommended": "The cutoff of 420 eV is below the recommended 500 eV.", "lost_moment": "An atom or the cell lost its initial magnetic moment."}, "run_times": ["a first look at one charge, with several r²SCAN relaxations side by side, in our DFT code (73 atoms): 109 s on 16 vCPUs (AMD EPYC).", "a stretch of the search, which is many r²SCAN relaxations and elastic bands, in our DFT code, 2 runs (73 to 244 atoms): 599 to 1,131 s each on 16 vCPUs (AMD EPYC).", "r²SCAN single point, in our DFT code, 2 runs (73 atoms): 12 s each on 16 vCPUs (AMD EPYC).", "r²SCAN single point, at the higher cutoff and on the finer mesh, in our DFT code, 2 runs (244 atoms): 43 to 46 s each on 16 vCPUs (AMD EPYC).", "relaxations in r²SCAN and then in HSE06, in our DFT code (73 atoms): 50 s on 16 vCPUs (AMD EPYC).", "elastic bands in r²SCAN and then in HSE06, with their ends' relaxations, in our DFT code (73 atoms): 212 s on 16 vCPUs (AMD EPYC).", "HSE06 single point, in our DFT code (73 atoms): 31 s on 16 vCPUs (AMD EPYC).", "r²SCAN single points that test a closed shell against spin-polarised states, in our DFT code, 3 runs (73 to 244 atoms): 27 to 110 s each on 16 vCPUs (AMD EPYC)."]}